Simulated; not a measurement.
{"step": "cyclo[CH2CH2CH2CHCH2CH2CHCH]* → cod* + H*", "abbreviations": {"cod": "1,5-cyclooctadiene, C8H12"}, "face": "Cu(111)", "about": "Part of a network of reactions for the thermal atomic layer deposition of Cu on itself. The slab was cut from the crystal at rev-vdW-DF2's lattice (a = 3.608 Å), and is 6.2 Å thick, with its lowest 50% of atoms held. In rev-vdW-DF2's tests of this slab with Cl, CO and an adatom, a finer k-mesh than the energies' moved an energy of adsorption by up to 0.02 eV (1.4%), a wider cell (where the site was the same) by 0.03 eV (2.2%), and more held layers by 0.04 eV (3.0%), where the percentages are of those energies' mean size.", "method": "Plane-wave PAW DFT in our DFT code. rev-vdW-DF2 made the structures and vibrations, from starts that learned potentials proposed, and r²SCAN+rVV10, optB88-vdW and RPBE are single points on those structures. optB88-vdW is close kin to rev-vdW-DF2, so their agreement shows little, and RPBE has no dispersion, so it binds large fragments too weakly. A star marks what is adsorbed. Each fragment is alone in its cell on a clean face, where a film that grows is crowded and rough. Energies are electronic, with no zero-point energy unless they say so. The slab is Cu64, with its lowest 32 atoms held, in a cell of 0.90 nm² by 25 Å, with a dipole correction. Its k-mesh is 2×2 shifted for structures and 4×4 shifted for energies, which are extrapolated from a Gaussian smearing of 0.2 eV. Each energy had a search for lower electronic states. rev-vdW-DF2's also tested for a magnet, and the other methods have spin only where it found one. Wavenumbers are with the slab held still, so by the reduced mass the stretch of a bond to one of its atoms is too low, by up to about half where that atom is much the lighter. Reactants and products are each at their lowest found, and apart, from runs that aren't among those timed here. Atoms count as bonded within 1.22 times the sum of their covalent radii plus 0.1 Å, and hollows of different stacking aren't told apart.", "search": "The learned potential PET-MAD began 18 scans and 40 guesses with the bonds half made, and refined the lowest, which it also tried at 24 other places. Another learned potential climbed from 32 copies of the lowest tops. DFT tried 4 of the lowest paths, and a lower one may exist. Moves between sites and conformers are taken to be faster than the step. One calculator jumped between all these structures, which is the likely cause of any warning on its trajectory's energy.", "known_errors": ["Against 15 barriers of small molecules on Ru, Rh, Ir and NiAl, derived from measurements (three are those of functionals that match molecular beams, one of them RPBE), the mean absolute error was 0.41 eV (46% of the mean size) in rev-vdW-DF2, 0.50 (55%) in r²SCAN+rVV10, 0.35 (39%) in optB88-vdW and 0.16 (18%) in RPBE. On average rev-vdW-DF2 put the 7 from the gas 0.56 eV (77%) too low, the 5 splittings on the surface 0.29 eV (31%) too low and the 3 recombinations 0.28 eV (22%) too high. In rev-vdW-DF2, 29 differences between them of over 0.2 eV (0.87 on average) were 58% off, and 86% had the right sign. So rev-vdW-DF2 missed our pass mark (0.2 eV and 25%, with differences under 50% off and 85% right in sign). RPBE met it. Trends between faces are barely tested. No measured case had a halogen, a precursor or a large ligand, or was on Mo or a silicide.", "A random 162 steps were searched again on PET-MAD alone, about three times as hard and from another seed. In rev-vdW-DF2 its top was over 0.1 eV lower (about 14% of a typical barrier) in 24, and that much higher in 11. Only 10 of the lower ones were converged saddles that lead to the products, and those were at most 0.5 eV lower.", "As a test of the program alone, VASP made r²SCAN+rVV10 single points on the same structures for 1099 steps of smaller fragments without spin. Its barriers differed from our DFT code's by a mean 0.004 eV (0.6% of their mean size), and by at most 0.03."], "outcome": "The top is a saddle that was converged on DFT's forces, with a negative curvature along its mode. DFT relaxations from its two sides gave the structures before and after it. Those could stop at 0.05 eV/Å, so either may be a shelf and no true minimum.", "top_above_the_reactants_eV": {"rev-vdW-DF2": 0.62, "r²SCAN+rVV10": 0.62, "optB88-vdW": 0.71, "RPBE": 0.38, "range": "0.33 eV, 57% of their mean size (0.09 eV without RPBE)"}, "reaction_energy_eV": {"rev-vdW-DF2": -0.11, "r²SCAN+rVV10": -0.11, "optB88-vdW": -0.13, "RPBE": -0.39, "range": "0.28 eV, 151% of their mean size (0.02 eV without RPBE)", "signs": "agree"}, "rates": {"about": "By transition-state theory, at kT/h over the highest in free energy of the top and the two sides, with no tunnelling, diffusion or count of equivalent paths. Where two fragments meet, a constant is per site, and is to be multiplied by both coverages. The adsorbate's atoms vibrate harmonically on a rigid slab, with imaginary modes and those under 50 cm⁻¹ raised to that, which understates the entropy of what is loosely bound.", "°C": [200, 300, 400], "forward": {"rev-vdW-DF2_zero_point_change_to_the_top_eV": -0.12, "rev-vdW-DF2_prefactor_over_the_top_at_300_°C_per_s": "1.0e+13", "log10_rate_constant_per_s": {"rev-vdW-DF2": [7.7, 8.7, 9.4], "r²SCAN+rVV10": [7.7, 8.7, 9.4], "optB88-vdW": [6.6, 7.8, 8.7], "RPBE": [10.1, 10.7, 11.1], "range": [3.5, 2.9, 2.4], "range_without_RPBE": [1.1, 0.9, 0.7]}}, "backward": {"rev-vdW-DF2_zero_point_change_to_the_top_eV": -0.02, "rev-vdW-DF2_prefactor_over_the_top_at_300_°C_per_s": "1.3e+12", "log10_rate_constant_per_s": {"rev-vdW-DF2": [4.6, 5.9, 6.9], "r²SCAN+rVV10": [4.6, 5.9, 6.9], "optB88-vdW": [3.4, 4.9, 6.0], "RPBE": [4.1, 5.6, 6.6], "range": [1.2, 1.0, 0.9], "range_without_RPBE": [1.2, 1.0, 0.9]}}}, "in_rev-vdW-DF2": {"apart": {"cyclo[CH2CH2CH2CHCH2CH2CHCH]*": "C to 1 Cu", "cod*": "no bond to the slab", "H*": "H to 3 Cu"}, "along_the_path": {"before": {"eV_against_the_top_on_the_structures_mesh": -0.53, "parting_C11–H12_Å": 1.11, "bonded": "C to 1 Cu"}, "top": {"eV_against_the_top_on_the_structures_mesh": 0.0, "parting_C11–H12_Å": 1.58, "bonded": "C to 1 Cu (×2); H to 1 Cu"}, "after": {"eV_against_the_top_on_the_structures_mesh": -0.26, "parting_C11–H12_Å": 2.4, "bonded": "C to 1 Cu; H to 3 Cu"}}, "at_the_top": {"bonds_to_the_slab_Å": {"C11–Cu(s)": [2.24], "H12–Cu(s)": [1.71], "C14–Cu(s)": [2.15]}, "own_bonds_Å": {"C1–C3": 1.34, "C3–C5": 1.51, "C5–C8": 1.55, "C8–C11": 1.52, "C11–C14": 1.44, "C14–C16": 1.52, "C1–C19": 1.5, "C16–C19": 1.56}, "bader_charge_e": -0.21, "bader_charges_e": {"C1": -0.04, "C3": -0.04, "C5": 0.05, "C8": 0.06, "C11": -0.09, "C14": -0.16, "C16": 0.04, "C19": 0.04}, "work_function_eV": {"clean": 5.02, "with_it": 4.08}, "d_band_centre_of_the_bonded_atoms_when_clean_eV": -2.44, "largest_move_of_a_slab_atom_Å": 0.25, "wavenumbers_cm-1": "887i 27 37 51 98 126 134 195 250 265 304 317 440 476 499 546 573 677 722 786 814 847 864 888 940 957 962 976 996 1022 1065 1098 1114 1147 1174 1199 1215 1239 1251 1272 1276 1284 1305 1315 1380 1388 1417 1424 1432 1445 1645 2905 2913 2926 2933 2953 2959 2970 2973 2979 2988 3032 3055", "structure_Å": "C1 0.00 0.00 4.88; H2 -0.62 -0.87 5.11; C3 1.33 -0.14 4.95; H4 1.73 -1.11 5.24; C5 2.36 0.92 4.64; H6 3.30 0.68 5.16; H7 2.03 1.91 5.03; C8 2.69 1.08 3.13; H9 3.58 1.73 3.02; H10 2.94 0.10 2.69; C11 1.50 1.68 2.41; H12 2.26 2.25 1.16; H13 1.24 2.69 2.75; C14 0.35 0.83 2.17; H15 0.59 -0.24 2.26; C16 -0.95 1.20 2.86; H17 -1.32 2.19 2.54; H18 -1.73 0.47 2.61; C19 -0.72 1.23 4.40; H20 -0.15 2.13 4.65; H21 -1.70 1.32 4.90; Cu(s) 1.02 1.51 0.24"}}, "run_times": ["a search for a fragment's poses with the learned potential PET-MAD (85 atoms): 521 s on 16 vCPUs (Intel Xeon).", "a search for a step's saddles with the learned potential PET-MAD (85 atoms): 1,275 s on 16 vCPUs (Intel Xeon).", "rev-vdW-DF2 search for a saddle and its ends in our DFT code, with the learned potential PET-MAD choosing the steps, 2 runs (85 atoms): 368 to 1,302 s each on 16 vCPUs (AMD EPYC, Intel Xeon).", "rev-vdW-DF2 relaxation of a slab in our DFT code (64 atoms): 33 s on 16 vCPUs (AMD EPYC).", "rev-vdW-DF2 single point on a slab in our DFT code, with a search for lower electronic states, 3 runs (64 to 85 atoms): 22 to 483 s each on 16 vCPUs (AMD EPYC).", "r²SCAN+rVV10 single point on a slab in our DFT code, with a search for lower electronic states, 2 runs (64 to 85 atoms): 210 to 769 s each on 16 vCPUs (AMD EPYC, Intel Xeon).", "optB88-vdW single point on a slab in our DFT code, with a search for lower electronic states, 2 runs (64 to 85 atoms): 64 to 73 s each on 16 vCPUs (AMD EPYC, Intel Xeon).", "RPBE single point on a slab in our DFT code, with a search for lower electronic states, 2 runs (64 to 85 atoms): 50 to 52 s each on 16 vCPUs (AMD EPYC).", "searches for saddles and their ends with a learned potential, and not DFT (85 atoms): 7 s on one shared H100.", "rev-vdW-DF2 force constants of an adsorbate by finite differences in our DFT code, 4 runs (85 atoms): 290 to 1,321 s each on 16 vCPUs (AMD EPYC, Intel Xeon)."]}